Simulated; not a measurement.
{"formula": "Mn4As3", "space_group": "C2/m", "property": "surface energy and work function", "of": {"face": "(0 0 1)", "terminations": ["Mn, with As at 0.08 Å and As at 0.75 Å beneath it as cut", "Mn, with As at 1.41 Å, Mn at 1.52 Å, As at 1.62 Å, Mn at 3.04 Å and MnAs at 4.07 Å beneath it as cut"]}, "method": {"name": "r²SCAN on a slab", "program": "dft", "known_error": "In our r²SCAN tests on four faces of Fe and Ni, work functions were 0.25 to 1.0 eV too low, and Fe's mean surface energy matched measurement; other magnets' are untested."}, "notes": ["The slab was started in the crystal's magnetic order, and no other was tried at the face.", "The surface stress is rough: in our test on one face of a metal, it went from 0.8 to 1.9 N/m with the mesh and the thickness.", "The moments are sizes, for each element's outermost atoms, however deep those lie. Each is within a sphere whose radius is about 0.4 of its atom's shortest bond, so a change in that bond at the face changes the value by that alone.", "The cut breaks 19.8 Mn–As (2.48 to 2.74 Å) and 4.0 Mn–Mn (2.90 Å) bonds per nm², for the two new faces together.", "The slab's two sides differ, so its energy and stress are their means, and any pair of numbers is in the order of the terminations.", "The slab is bare and stoichiometric. A learned potential (PET-OMat) chose its cut and starting positions, from which r²SCAN relaxed it, with its middle held. A reconstruction may have been missed, and no other thickness was tried.", "The remaining notes are on the crystal's structure and ground state.", "A non-collinear magnetic order, of which none was calculated, may be lower.", "r²SCAN can give a metal moments that are too large, or that the real one lacks, and can choose the wrong order.", "r²SCAN's large moments on Mn made several metals' volumes over 5% too large in our tests."], "caution": "The crystal's structure or ground state is in some doubt; see the notes after the results.", "structure": {"cell": {"a": 13.679, "b": 3.69, "c": 9.554, "beta": 100.82}, "sites": [["Mn", "2a", 0, 0, 0], ["Mn", "2c", 0, 0, 0.5], ["Mn", "4i", 0.2221, 0, 0.1621], ["Mn", "4i", 0.3455, 0, 0.5526], ["Mn", "4i", 0.4343, 0, 0.2703], ["As", "4i", 0.0666, 0, 0.2762], ["As", "4i", 0.1843, 0, 0.6515], ["As", "4i", 0.3628, 0, 0.011]], "relaxed_in": "r²SCAN", "starting_structure": "a calculated one from the Materials Project", "slab": {"atoms": 28, "thickness_A": 18.8, "surface_cell": {"a": 3.69, "b": 7.08, "gamma": 105.1}}}, "values": {"mean_surface_energy_J_per_m2": 0.83, "work_function_eV": [4.45, 3.41], "mean_tensile_surface_stress_averaged_over_directions_N_per_m": 0.0, "outer_atoms_move_out_from_slab_middle_A": [{"Mn": -0.21}, {"Mn": -0.34}], "moment_within_spheres_of_topmost_atoms_μB": [{"Mn": 3.94}, {"Mn": 4.04}], "their_moment_within_spheres_in_the_crystal_μB": [{"Mn": 3.71}, {"Mn": 3.94}]}, "ground_state": {"method": "r²SCAN", "program": "dft", "energy_above_hull_meV_per_atom": 0, "magnetic_order": "antiferromagnetic", "kind_of_order_is_decided_in_this_method": false}, "notes_on_the_results": {"notes": ["Another cut of this face gives 0.84 J/m², as the mean of its two sides.", "Another cut of this face gives 0.79 J/m², as the mean of its two sides.", "The remaining notes are on the crystal's structure and ground state.", "Learned potentials relaxed some other structures of this formula and put them higher, and DFT didn't calculate them, so one may still be lower.", "The magnetic order is undecided, since the lowest states are too close to rank with confidence.", "In its magnetic order, a distortion shifts atoms by up to 0.04 Å, which is averaged out in the structure that is given."]}, "run_times": {"this_property": ["The learned potential PET-OMat, first guess at the structure, which DFT may not use (28 atoms): 12 s on 4 vCPUs (Intel Xeon).", "The learned potential PET-OMat, screening and relaxations of candidate slabs, 3 runs (at most 96 atoms): from 54 s (1 face) to 2.4 min (8 faces) on 16 vCPUs (AMD EPYC), summing to 4.9 min.", "r²SCAN relaxation in a fixed cell, 7 runs (spin-polarised, cell with vacuum): from 14 min (28 atoms, 60 k-points, 5 steps) to 2.0 h (56 atoms, 30 k-points, 5 steps) on 16 vCPUs, summing to 10 h.", "r²SCAN single point, 9 runs (spin-polarised): from 8.3 min (28 atoms, 480 k-points) to 46 min (56 atoms, 64 k-points, cell with vacuum) on 32 vCPUs, summing to 3.4 h.", "r²SCAN single point, 2 runs (spin-polarised, cell with vacuum): 8.9 min (28 atoms, 120 k-points) and 89 min (56 atoms, 45 k-points) on 16 vCPUs.", "Together these used 296 vCPU-hours.", "These runs were for 7 cuts of its faces together."]}}